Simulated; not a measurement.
{"material": "Li(110) on NiGe(011) (MnP structure)", "family": "metal films on ceramics with which they would react", "design": {"metal": "Li(110)", "substrate": "NiGe(011)"}, "interface": "Li(110) on NiGe(011) (MnP structure)", "metal_structure": "bcc", "model": "A clean film on a clean face, at 0 K. It is strained to a common cell with at least six of its atoms to a layer, and never to a smaller one or a multiple of that, even where the two lattices match, so it usually meets the face at many different sites. The work of adhesion is the work to part them, or twice the metal's surface energy if that is less. The contact angle follows from it by the Young–Dupré equation.", "method": "r²SCAN+rVV10 with PAW at 450 eV, in the DFT code. The learned potential PET-MAD searched for the face's reconstruction and the film's placing, and DFT relaxed the lowest that it found, with the ceramic's lower half held and the film's outer layers rigid. There is no dipole correction. Each material's crystal and surface energy, and an insulator's band edges, were calculated once beforehand, and aren't among this design's timed runs.", "check_against_measurements": {"summary": "This method failed its check. On 45 pairs that would react, changes in the work of adhesion were 1.3 J/m² from those of liquid drops, mostly read at second hand, where 0.45 was allowed and predicting none gives 0.94. Under half of the large changes had the right sign. The drops' works were divided by 0.78, for temperature. A real drop lies on the products of its reaction, while this film lies on the unreacted crystal. The angle was not scored, and the height and any barrier are unchecked.", "properties": {}}, "caution": "Some of these results are doubtful; see the notes after them.", "work_of_adhesion_J_per_m2": 1.1, "work_to_part_J_per_m2": 2.36, "work_to_part_before_sides_relax_J_per_m2": 2.64, "work_to_part_by_PET_MAD_J_per_m2": 2.08, "given_back_as_sides_relax_J_per_m2": {"film": 0.24, "ceramic": 0.04}, "contact_angle_degrees": 0, "metal_surface_energy_J_per_m2": 0.55, "ceramic_surface_energy_mean_of_both_faces_J_per_m2": 1.6, "first_layer_above_highest_ceramic_atom_angstrom": 1.36, "first_layer_to_nearest_ceramic_atom": {"Li–Ge": {"least_angstrom": 2.49, "mean_angstrom": 2.59, "film_atoms": 13, "film_atoms_near_the_least": 12, "near_means_within_angstrom": 0.35}, "Li–Ni": {"least_angstrom": 2.48, "mean_angstrom": 2.75, "film_atoms": 13, "film_atoms_near_the_least": 7, "near_means_within_angstrom": 0.35}}, "in_the_top_angstrom_of_a_cell_of_the_bare_face": "2 Ge and 2 Ni", "area_angstrom2": 106.9, "film_principal_strains": [0.0183, -0.0534], "angle_as_laid_between_film_shortest_in_plane_bond_and_face_shortest_repeat_degrees": 10.3, "k_mesh": [3, 2, 1], "crystals": ["NiGe is indexed in Pnma, with a = 5.301 Å, b = 3.433 Å, c = 5.782 Å, as DFT relaxed it. It started from the Crystallography Open Database's entry 9008935, which PET-MAD relaxed first."], "structure_relaxed_by_PET_MAD": {"cell_angstrom": [[5.301, 6.724, 0.0], [-10.602, 6.724, 0.0], [0.0, 0.0, 27.981]], "elements": ["Ge", "Ge", "Ge", "Ge", "Ge", "Ge", "Ni", "Ni", "Ni", "Ni", "Ni", "Ni", "Ni", "Ni", "Ni", "Ni", "Ni", "Ni", "Ge", "Ge", "Ge", "Ge", "Ge", "Ge", "Ge", "Ge", "Ge", "Ge", "Ge", "Ge", "Ni", "Ni", "Ni", "Ni", "Ni", "Ni", "Ni", "Ni", "Ni", "Ni", "Ni", "Ni", "Ge", "Ge", "Ge", "Ge", "Ge", "Ge", "Ge", "Ge", "Ge", "Ge", "Ge", "Ge", "Ni", "Ni", "Ni", "Ni", "Ni", "Ni", "Ni", "Ni", "Ni", "Ni", "Ni", "Ni", "Ge", "Ge", "Ge", "Ge", "Ge", "Ge", "Li", "Li", "Li", "Li", "Li", "Li", "Li", "Li", "Li", "Li", "Li", "Li", "Li", "Li", "Li", "Li", "Li", "Li", "Li", "Li", "Li", "Li", "Li", "Li", "Li", "Li", "Li", "Li", "Li", "Li", "Li", "Li", "Li", "Li", "Li", "Li", "Li", "Li", "Li", "Li", "Li", "Li", "Li", "Li", "Li", "Li", "Li", "Li", "Li", "Li", "Li", "Li"], "positions_angstrom": [[-6.244, 6.198, 5.501], [4.358, 6.198, 5.501], [-0.943, 6.198, 5.501], [-1.707, 9.56, 5.5], [-7.008, 9.56, 5.5], [-1.707, 2.836, 5.5], [-5.33, 8.204, 6.398], [-0.029, 1.479, 6.398], [-0.029, 8.204, 6.398], [-2.621, 11.566, 6.398], [2.68, 4.841, 6.398], [-2.621, 4.841, 6.398], [-5.375, 4.187, 6.594], [-5.375, 10.911, 6.594], [-0.074, 4.187, 6.594], [-2.576, 7.549, 6.593], [-7.877, 7.549, 6.593], [2.724, 7.549, 6.593], [-9.602, 6.178, 7.316], [1.0, 6.178, 7.316], [-4.301, 6.178, 7.316], [-3.65, 9.54, 7.316], [1.65, 2.815, 7.316], [-3.65, 2.815, 7.316], [-1.036, 7.744, 8.42], [-6.336, 7.744, 8.42], [-1.036, 1.02, 8.42], [-1.615, 11.106, 8.421], [-6.916, 11.106, 8.421], [-1.615, 4.382, 8.421], [-5.272, 9.715, 9.187], [0.029, 2.991, 9.187], [0.029, 9.715, 9.187], [-7.98, 6.353, 9.187], [2.622, 6.353, 9.187], [-2.679, 6.353, 9.187], [-5.328, 5.816, 9.516], [-5.337, 12.548, 9.53], [-0.028, 5.825, 9.521], [-2.629, 9.187, 9.522], [-7.914, 9.191, 9.524], [-2.616, 2.452, 9.518], [-4.262, 7.766, 10.316], [-9.555, 7.775, 10.302], [1.07, 7.764, 10.345], [-3.725, 11.129, 10.346], [1.59, 4.407, 10.332], [-3.679, 4.404, 10.297], [-1.008, 9.37, 11.368], [-6.287, 9.395, 11.405], [-1.014, 2.63, 11.392], [-6.956, 5.993, 11.377], [3.652, 6.025, 11.393], [-1.64, 6.006, 11.381], [-5.248, 11.376, 12.252], [0.046, 4.603, 12.186], [-5.218, 4.628, 12.081], [-2.719, 7.98, 12.138], [-7.998, 7.993, 12.096], [2.582, 7.993, 12.242], [-0.012, 7.398, 12.386], [-5.311, 7.355, 12.381], [0.033, 0.649, 12.373], [-2.657, 10.72, 12.385], [2.647, 4.026, 12.383], [-2.652, 4.025, 12.38], [-4.319, 9.344, 13.297], [1.049, 2.609, 13.306], [0.944, 9.435, 13.308], [-8.89, 6.024, 13.333], [1.606, 6.0, 13.3], [-3.641, 6.026, 13.302], [-7.094, 7.759, 14.428], [-9.228, 10.984, 15.169], [-1.391, 2.594, 14.178], [-3.65, 4.34, 15.2], [-4.242, 7.658, 15.205], [-6.451, 10.264, 14.458], [-6.635, 12.9, 14.149], [-1.172, 5.8, 14.195], [-1.512, 8.909, 14.194], [-3.676, 10.96, 15.145], [-9.776, 7.588, 15.217], [1.347, 7.742, 15.136], [-6.319, 5.2, 14.223], [-7.776, 5.976, 17.283], [-9.331, 8.633, 17.704], [-1.618, 1.123, 17.378], [-3.286, 3.49, 17.78], [-4.966, 6.151, 17.59], [-6.472, 8.931, 17.416], [-8.094, 11.571, 17.672], [-0.573, 4.236, 17.452], [-2.151, 6.742, 17.317], [-3.645, 9.406, 17.661], [-5.303, 12.056, 17.466], [0.663, 7.226, 17.764], [-0.838, 9.924, 17.175], [-6.844, 7.227, 20.024], [-8.474, 9.813, 20.024], [-0.727, 2.571, 20.024], [-2.358, 5.158, 20.024], [-3.989, 7.744, 20.024], [-5.62, 10.33, 20.024], [-7.251, 12.917, 20.024], [0.496, 5.675, 20.024], [-1.135, 8.261, 20.024], [-2.766, 10.848, 20.024], [-9.698, 6.709, 20.024], [1.719, 8.778, 20.024], [-5.212, 4.64, 20.024], [-7.455, 5.675, 22.481], [-9.086, 8.261, 22.481], [-1.339, 1.02, 22.481], [-2.97, 3.606, 22.481], [-4.601, 6.192, 22.481], [-6.232, 8.778, 22.481], [-7.863, 11.365, 22.481], [-0.116, 4.123, 22.481], [-1.747, 6.709, 22.481], [-3.378, 9.296, 22.481], [-5.009, 11.882, 22.481], [1.108, 7.227, 22.481], [-0.523, 9.813, 22.481]]}, "structure_relaxed_by_DFT": {"cell_angstrom": [[5.301, 6.724, 0.0], [-10.602, 6.724, 0.0], [0.0, 0.0, 27.981]], "elements": ["Ge", "Ge", "Ge", "Ge", "Ge", "Ge", "Ni", "Ni", "Ni", "Ni", "Ni", "Ni", "Ni", "Ni", "Ni", "Ni", "Ni", "Ni", "Ge", "Ge", "Ge", "Ge", "Ge", "Ge", "Ge", "Ge", "Ge", "Ge", "Ge", "Ge", "Ni", "Ni", "Ni", "Ni", "Ni", "Ni", "Ni", "Ni", "Ni", "Ni", "Ni", "Ni", "Ge", "Ge", "Ge", "Ge", "Ge", "Ge", "Ge", "Ge", "Ge", "Ge", "Ge", "Ge", "Ni", "Ni", "Ni", "Ni", "Ni", "Ni", "Ni", "Ni", "Ni", "Ni", "Ni", "Ni", "Ge", "Ge", "Ge", "Ge", "Ge", "Ge", "Li", "Li", "Li", "Li", "Li", "Li", "Li", "Li", "Li", "Li", "Li", "Li", "Li", "Li", "Li", "Li", "Li", "Li", "Li", "Li", "Li", "Li", "Li", "Li", "Li", "Li", "Li", "Li", "Li", "Li", "Li", "Li", "Li", "Li", "Li", "Li", "Li", "Li", "Li", "Li", "Li", "Li", "Li", "Li", "Li", "Li", "Li", "Li", "Li", "Li", "Li", "Li"], "positions_angstrom": [[-6.244, 6.198, 5.501], [4.358, 6.198, 5.501], [-0.943, 6.198, 5.501], [-1.707, 9.56, 5.5], [-7.008, 9.56, 5.5], [-1.707, 2.836, 5.5], [-5.33, 8.204, 6.398], [-0.029, 1.479, 6.398], [-0.029, 8.204, 6.398], [-2.621, 11.566, 6.398], [2.68, 4.841, 6.398], [-2.621, 4.841, 6.398], [-5.375, 4.187, 6.594], [-5.375, 10.911, 6.594], [-0.074, 4.187, 6.594], [-2.576, 7.549, 6.593], [-7.877, 7.549, 6.593], [2.724, 7.549, 6.593], [-9.602, 6.178, 7.316], [1.0, 6.178, 7.316], [-4.301, 6.178, 7.316], [-3.65, 9.54, 7.316], [1.65, 2.815, 7.316], [-3.65, 2.815, 7.316], [-1.036, 7.744, 8.42], [-6.336, 7.744, 8.42], [-1.036, 1.02, 8.42], [-1.615, 11.106, 8.421], [-6.916, 11.106, 8.421], [-1.615, 4.382, 8.421], [-5.272, 9.715, 9.187], [0.029, 2.991, 9.187], [0.029, 9.715, 9.187], [-7.98, 6.353, 9.187], [2.622, 6.353, 9.187], [-2.679, 6.353, 9.187], [-5.327, 5.8, 9.501], [-5.339, 12.528, 9.513], [-0.031, 5.806, 9.505], [-2.629, 9.167, 9.506], [-7.916, 9.175, 9.513], [-2.618, 2.432, 9.503], [-4.265, 7.757, 10.32], [-9.566, 7.763, 10.301], [1.063, 7.752, 10.345], [-3.716, 11.12, 10.338], [1.592, 4.397, 10.335], [-3.672, 4.392, 10.296], [-1.019, 9.364, 11.366], [-6.287, 9.398, 11.401], [-1.017, 2.633, 11.387], [-6.95, 5.993, 11.37], [3.654, 6.024, 11.389], [-1.638, 6.003, 11.38], [-5.251, 11.377, 12.241], [0.034, 4.594, 12.194], [-5.232, 4.615, 12.07], [-2.714, 7.967, 12.15], [-7.989, 7.987, 12.085], [2.591, 7.989, 12.239], [-0.027, 7.41, 12.385], [-5.324, 7.368, 12.383], [0.015, 0.66, 12.376], [-2.645, 10.732, 12.379], [2.657, 4.037, 12.384], [-2.645, 4.034, 12.38], [-4.321, 9.36, 13.263], [1.047, 2.609, 13.27], [0.944, 9.442, 13.279], [-8.88, 6.039, 13.292], [1.608, 6.006, 13.259], [-3.655, 6.019, 13.268], [-7.113, 7.757, 14.429], [-9.278, 11.001, 15.096], [-1.384, 2.62, 14.17], [-3.61, 4.343, 15.165], [-4.229, 7.674, 15.138], [-6.468, 10.256, 14.431], [-6.649, 12.894, 14.157], [-1.2, 5.867, 14.18], [-1.506, 8.967, 14.189], [-3.694, 10.999, 15.094], [-9.809, 7.583, 15.155], [1.316, 7.746, 15.08], [-6.305, 5.221, 14.227], [-7.762, 5.997, 17.22], [-9.318, 8.627, 17.639], [-1.632, 1.12, 17.335], [-3.295, 3.505, 17.755], [-4.948, 6.151, 17.543], [-6.439, 8.946, 17.356], [-8.095, 11.602, 17.558], [-0.552, 4.238, 17.415], [-2.137, 6.745, 17.241], [-3.602, 9.4, 17.6], [-5.277, 12.047, 17.472], [0.672, 7.253, 17.731], [-0.802, 9.925, 17.115], [-6.844, 7.222, 20.002], [-8.475, 9.808, 20.002], [-0.727, 2.567, 20.002], [-2.358, 5.153, 20.002], [-3.989, 7.739, 20.002], [-5.62, 10.326, 20.002], [-7.251, 12.912, 20.002], [0.496, 5.67, 20.002], [-1.135, 8.256, 20.002], [-2.766, 10.843, 20.002], [-9.698, 6.705, 20.002], [1.719, 8.774, 20.002], [-5.213, 4.636, 20.002], [-7.455, 5.67, 22.459], [-9.086, 8.256, 22.459], [-1.339, 1.015, 22.459], [-2.97, 3.601, 22.459], [-4.601, 6.187, 22.459], [-6.232, 8.774, 22.459], [-7.863, 11.36, 22.459], [-0.116, 4.118, 22.459], [-1.747, 6.705, 22.459], [-3.378, 9.291, 22.459], [-5.009, 11.877, 22.459], [1.108, 7.222, 22.459], [-0.524, 9.808, 22.459]]}, "work_of_adhesion_is_capped": "The calculated work to part is larger than the metal's own work of cohesion, so the work of adhesion is the latter. The work to part is the interface's, and a margin of under about 0.1 J/m² doesn't settle which would break first.", "notes_on_the_results": {"warnings": ["The first layer's atoms have moved sideways against one another by 0.8 Å in rms, so that layer has turned or rearranged under the rest of the film, and the results are for that structure. In PET-MAD this placing takes 2.08 J/m² to part, against a median of 2.08 for all 16.", "By PET-MAD's energies of known phases, these two would react, by 0.21 eV an atom. This is their contact before any new phase has grown."]}, "run_times": ["search of a film's placings with PET-MAD (124 atoms): 125 s on 16 vCPUs (AMD EPYC).", "r²SCAN+rVV10 relaxation of a slab, 5 runs (52 to 124 atoms): 29 to 236 s each on 16 vCPUs (AMD EPYC, Intel Xeon)."]}